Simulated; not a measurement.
{"formula": "Ba2Rh5Ga4", "space_group": "Fmmm", "property": "Bader charges", "method": {"name": "r²SCAN, with Bader's analysis of the density", "program": "our DFT code", "known_error": "In our tests on over 100 crystals, our DFT code's and VASP's mean charges of an element differed by 0.01 e in the median, and by about 0.3 e at most, in perchlorates, where our DFT code's match a calculation with all the electrons."}, "notes": ["Sites are numbered by element in the order of the structure's list, and are given only where an element's atoms differ by 0.05 e or more.", "A Bader charge is not an oxidation state: in a salt it's usually smaller, and in an alloy it also counts how the atoms share the space.", "Our own script averages the atoms' charges, and gives any maximum of the density on a bond between two like atoms of a non-metal or metalloid to those atoms.", "Electrons between the atoms, as in an electride, count as an atom's unless the density has a maximum there."], "values": {"mean_charges_e": {"Ba": 1.27, "Rh": -0.74, "Ga": 0.29}, "charges_of_unlike_sites_e": {"Rh1": -0.79, "Rh2": -0.63, "Rh3": -0.83}, "mean_basin_volumes_Å3": {"Ba": 24.9, "Rh": 21.3, "Ga": 15.4}}, "structure": {"cell": {"a": 6, "b": 10.36, "c": 14.025}, "sites": [["Ba", "8i", 0, 0, 0.3691], ["Rh", "4a", 0, 0, 0], ["Rh", "8e", 0.25, 0.25, 0], ["Rh", "8f", 0.25, 0.25, 0.25], ["Ga", "16m", 0, 0.1611, 0.1288]], "relaxed_in": "r²SCAN", "starting_structure": "a calculated one from the Alexandria database"}, "ground_state": {"method": "r²SCAN", "program": "our DFT code", "energy_above_hull_meV_per_atom": 32, "magnetic_order": "none"}, "run_times": {"this_property": ["Our DFT code, r²SCAN single point with Bader charges (11 atoms, 384 k-points): 45 s on 4 vCPUs (AMD EPYC)."]}}